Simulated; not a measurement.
{"formula": "Zr6Ru7Al16", "space_group": "Fm-3m", "property": "surface energy and work function", "of": {"face": "(1 1 0)", "terminations": ["Zr2Ru3Al8, with 2 Al at 1.48 Å beneath it as cut", "2 Al, with 2 Zr at 0.32 Å beneath it as cut"]}, "method": {"name": "r²SCAN on a slab", "program": "dft", "known_error": "In our r²SCAN tests on four faces of Fe and Ni, work functions were 0.25 to 1.0 eV too low, and Fe's mean surface energy matched measurement; other magnets' are untested."}, "notes": ["The slab was started in the crystal's magnetic order, and no other was tried at the face.", "The surface stress is rough: in our test on one face of a metal, it went from 0.8 to 1.9 N/m with the mesh and the thickness.", "The cut breaks 16.9 Al–Al (2.77 to 2.97 Å), 13.1 Ru–Al (2.50 to 2.71 Å), 11.3 Zr–Al (2.91 to 3.00 Å), 7.5 Zr–Ru (3.12 to 3.13 Å) and 5.6 Zr–Zr (3.56 to 3.61 Å) bonds per nm², for the two new faces together.", "The slab's two sides differ, so its energy and stress are their means, and any pair of numbers is in the order of the terminations.", "The slab is bare and stoichiometric. A learned potential (PET-OMat) chose its cut and starting positions, from which r²SCAN relaxed it, with its middle held. A reconstruction may have been missed, and no other thickness was tried."], "caution": "The crystal's structure or ground state is in some doubt; see the notes after the results.", "structure": {"cell": {"a": 12.293}, "sites": [["Zr", "24e", 0.2943, 0, 0], ["Ru", "4a", 0, 0, 0], ["Ru", "24d", 0, 0.25, 0.25], ["Al", "32f", 0.1194, 0.1194, 0.1194], ["Al", "32f", 0.3353, 0.3353, 0.3353]], "relaxed_in": "r²SCAN", "starting_structure": "a calculated one from the Materials Project", "slab": {"atoms": 116, "thickness_A": 17.4, "surface_cell": {"a": 8.71, "b": 12.25, "gamma": 90.0}}}, "values": {"mean_surface_energy_J_per_m2": 1.95, "work_function_eV": [4.42, 4.2], "mean_tensile_surface_stress_averaged_over_directions_N_per_m": 2.0, "outer_atoms_move_out_from_slab_middle_A": [{"Zr": -0.22, "Ru": -0.1, "Al": {"least": -0.08, "greatest": 0.11}}, {"Al": 0.09}]}, "ground_state": {"method": "r²SCAN", "program": "dft", "energy_above_hull_meV_per_atom": 23, "magnetic_order": "antiferromagnetic"}, "notes_on_the_results": {"notes": ["Another cut of this face gives 2.04 J/m², as the mean of its two sides.", "The remaining notes are on the crystal's structure and ground state.", "Only some starts reach its moments, and DFT often gives such a metal moments that the real one lacks, so this one's may not be real.", "In its magnetic order, a distortion strains the crystal by up to 0.4% and shifts atoms by up to 0.03 Å, which is averaged out in the structure that is given."]}, "run_times": {"this_property": ["The learned potential PET-OMat, first guess at the structure, which DFT may not use (58 atoms): 10 s on 4 vCPUs (Intel Xeon).", "The learned potential PET-OMat, screening and relaxations of candidate slabs, 5 runs: from 10 s (at most 96 atoms) to 3.4 min (at most 175 atoms, 5 faces) on 16 vCPUs, summing to 7.7 min.", "r²SCAN relaxation in a fixed cell, 6 runs (spin-polarised, cell with vacuum): from 2.2 min (58 atoms, 25 k-points, 7 steps) to 20 min (116 atoms, 15 k-points, 11 steps) on 16 vCPUs, summing to 53 min.", "r²SCAN relaxation in a fixed cell (116 atoms, 15 k-points, spin-polarised, cell with vacuum, 12 steps): 46 s on one H100 GPU.", "r²SCAN single point, 4 runs (spin-polarised): from 7 s (58 atoms, 294 k-points) to 24 s (116 atoms, 28 k-points, cell with vacuum) on one H100 GPU, summing to 61 s.", "r²SCAN single point, 5 runs (spin-polarised): from 3.1 min (58 atoms, 49 k-points, cell with vacuum) to 15 min (116 atoms, 35 k-points, cell with vacuum) on 16 vCPUs, summing to 38 min.", "Together these used 26 vCPU-hours and 1.8 min of an H100.", "These runs were for 6 cuts of its faces together."]}}